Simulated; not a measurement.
{"formula": "CrP2O6", "space_group": "C2/c", "property": "band gap and magnetic moments under pressure", "method": {"name": "r²SCAN+U (U = 1 eV on Cr), from cells of slightly less and more volume with the shape and atoms relaxed, at 0 K", "program": "dft", "known_error": "In our tests of r²SCAN on nine mostly stiff crystals without moments, the gap's dE/d ln V was on average 1.0 eV from the measured one and its dE/dP 7 meV per GPa, though a soft crystal's error per GPa can be many times that, and those tests say nothing of a magnet's slopes."}, "notes": ["The remaining notes are on the crystal's structure and ground state.", "In our tests on oxides, the gap in r²SCAN with a U missed measured ones by 0.5 eV on average, and was about as often too wide as too narrow.", "r²SCAN+U can choose the wrong magnetic order, or give one to a crystal that really has none."], "values": {"gap_slope_with_pressure_meV_per_GPa": -87.5, "gap_slope_with_log_volume_eV": 3.38, "least_direct_gap_slope_with_log_volume_eV": 3.38, "log_moment_slope_with_log_volume": 0.05, "hydrostatic_bulk_modulus_GPa": 38.6}, "structure": {"cell": {"a": 13.12, "b": 8.218, "c": 9.887, "beta": 120.24}, "sites": [["Cr", "4c", 0.25, 0.25, 0], ["Cr", "4e", 0, 0.5541, 0.25], ["P", "8f", 0.0102, 0.2391, 0.4777], ["P", "8f", 0.1855, 0.0023, 0.1933], ["O", "8f", 0.0334, 0.2636, 0.9094], ["O", "8f", 0.037, 0.3819, 0.4108], ["O", "8f", 0.0816, 0.1257, 0.1624], ["O", "8f", 0.1252, 0.1276, 0.5546], ["O", "8f", 0.2236, 0.4127, 0.8301], ["O", "8f", 0.226, 0.0718, 0.8478]], "relaxed_in": "r²SCAN+U (U = 1 eV on Cr)", "starting_structure": "a calculated one from the Materials Project"}, "ground_state": {"method": "r²SCAN+U", "program": "dft", "energy_above_hull_meV_per_atom": 50, "band_gap_eV": 2.32, "magnetic_order": "ferrimagnetic"}, "notes_on_the_results": {"notes": ["With 2% less and more volume (steps of 0.02 in ln V), and the shape and atoms relaxed, in the same magnetic order, the pressure changes by +0.84 and −0.70 GPa, which is a bulk modulus of 38.6 GPa. Each 1% of volume changes a by 0.82%, b by 0.06% and c by 0.22%, and the angles too.", "The r²SCAN+U gap changes by −70 meV when squeezed and by +65 meV when stretched, so dE/d ln V is 3.38 eV and dE/dP is −87.5 meV per GPa.", "The gap stays direct, so the least direct gap has nearly the same slope.", "The integral of the spin density's size, which is 0.45 μB per atom, changes by −0.10% when squeezed and by +0.09% when stretched, so d ln m/d ln V is 0.05.", "The remaining notes are on the crystal's structure and ground state.", "Its opposed Cr moments are equal, as in an antiferromagnet, and it counts as ferrimagnetic only because no symmetry relates their sites."]}, "run_times": {"this_property": ["r²SCAN+U relaxation in a fixed cell, 7 runs (36 atoms, 100 k-points, spin-polarised): from 63 s (4 steps) to 3.2 min (6 steps) on 16 vCPUs (Intel Xeon), summing to 16 min.", "r²SCAN+U single point with band energies, 3 runs (36 atoms, 100 k-points, spin-polarised): from 48 s to 61 s (both of those: bands at 50 k-points) on 16 vCPUs (Intel Xeon), summing to 2.7 min.", "Together these used 5.0 vCPU-hours."]}}